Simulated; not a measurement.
{"formula": "SrAg2SnSe4", "space_group": "I222", "property": "electric field gradients and quadrupole couplings", "method": {"name": "r²SCAN+rVV10", "program": "dft", "known_error": "In our tests on 74 crystals, 83 quadrupole couplings of various elements lay typically 10% from the measured ones, and within 25% four times in five, though small ones can be far off."}, "notes": ["The gradients are for atoms at rest. Vzz is the tensor's principal value of largest size. A coupling is the size of eQVzz/h, for the isotope's tabulated quadrupole moment Q (Stone, IAEA, INDC(NDS)-0833, 2021).", "Spin–orbit coupling is left out, which can move the gradients at and beside Sn. In our tests it moved some heavy elements' by next to nothing, and Bi's in Bi₂Se₃ by over half.", "The remaining notes are on the crystal's structure and ground state.", "r²SCAN+rVV10 puts Cu's and Ag's filled d levels too high, so such a compound's gap is typically 0.6 to 1.1 eV too narrow, and can close."], "values": {"sites": {"Ag": {"Vzz_1e21_V_per_m2": -12.4, "asymmetry": 0.71}, "Sr": {"Vzz_1e21_V_per_m2": -1.89, "asymmetry": 0.08, "Vzz_axis": "along c", "isotope": "87Sr", "quadrupole_coupling_size_MHz": 13.9, "highest_NQR_line_MHz": 2.32}, "Sn": {"Vzz_1e21_V_per_m2": 1.14, "asymmetry": 0.7}, "Se": {"Vzz_1e21_V_per_m2": 26.0, "asymmetry": 0.65}}}, "structure": {"cell": {"a": 7.175, "b": 7.374, "c": 8.004}, "sites": [["Ag", "4i", 0, 0, 0.316], ["Sr", "2b", 0.5, 0, 0], ["Sn", "2d", 0, 0.5, 0], ["Se", "8k", 0.2046, 0.2999, 0.1806]], "relaxed_in": "r²SCAN+rVV10", "starting_structure": "a calculated one, made by putting other elements into a structure from the Materials Project or the Crystallography Open Database and relaxing it with the learned potential PET-OMat"}, "ground_state": {"method": "r²SCAN+rVV10", "program": "dft", "energy_above_hull_meV_per_atom": 10, "magnetic_order": "none"}, "run_times": {"this_property": ["r²SCAN+rVV10 single point with electric field gradients (8 atoms, 192 k-points): 21 s on 4 vCPUs (AMD EPYC)."]}}